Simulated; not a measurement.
{"formula": "Ce2O3", "space_group": "P-3m1", "property": "relaxed structure and ground state", "method": {"name": "rev-vdW-DF2", "program": "VASP 6.6.1", "in_general": "The crystal is relaxed with density functional theory in VASP, a plane-wave PAW code, using rev-vdW-DF2, a nonlocal van der Waals functional, with spin. DFT starts from a learned potential's guess (PET-MAD or PET-OMat) where that lies near the starting structure, and from the starting structure too where the guess goes far. A few collinear magnetic orders are tried wherever a moment survives, and the relaxation keeps the starting symmetry unless such an order lowers it. All this is at 0 K, for perfectly ordered crystals, without zero-point energy, spin–orbit coupling or a Hubbard U. VASP gives the energies, forces and stresses, and our own optimiser moves the atoms and the cell, with the stress corrected for the finite cutoff.", "caveats": ["A partly filled f shell can have several states, which VASP didn't search, so this one may not be the lowest. We haven't tested this functional against measurements on such crystals.", "The ground state's runs didn't search the filling of the open d or f shell, so a state of lower energy, perhaps with a gap, may have been missed.", "A structure of 1926 has it in P321. This is the accepted one, in P-3m1."]}, "notes": ["Ce's 4f electrons are in the valence. Functionals often place such levels poorly, and we haven't tested rev-vdW-DF2 on them.", "A partly filled f shell can have several states, which VASP didn't search, so this one may not be the lowest. We haven't tested this functional against measurements on such crystals."], "values": {"volume_Å3_per_atom": 15.19, "density_g_per_cm3": 7.18, "formation_energy_eV_per_atom": -3.447, "band_gap_eV": 0.0, "magnetic_order": "ferromagnetic", "net_spin_moment_μB_per_formula_unit": 2.0, "largest_atomic_spin_moment_μB": 0.81}, "structure": {"cell": {"a": 3.823, "c": 5.999}, "sites": [["Ce", "2d", "1/3", "2/3", 0.2441], ["O", "1a", 0, 0, 0], ["O", "2d", "1/3", "2/3", 0.6434]], "relaxed_in": "rev-vdW-DF2", "starting_structure": "a calculated one from the Materials Project", "before_relaxation": {"space_group": "P-3m1", "cell": {"a": 3.871, "c": 5.896}, "sites": [["Ce", "2d", "1/3", "2/3", 0.2387], ["O", "1a", 0, 0, 0], ["O", "2d", "1/3", "2/3", 0.6489]]}}, "notes_on_the_results": {"notes": ["Relaxed Ce₂O₃: space group P-3m1, 5 atoms in the primitive cell, 15.19 Å³ per atom, 7.18 g/cm³", "Neighbours: Ce has 7 O (3 at 2.31, 1 at 2.39 and 3 at 2.65 Å). O1 has 6 Ce at 2.65 Å. O2 has 4 Ce (3 at 2.31 and 1 at 2.39 Å). The shortest Ce–Ce distance is 3.67 Å.", "Formation energy: −3.447 eV per atom, from fcc Ce (space group Fm-3m) and O₂ molecules.", "Magnetism: ferromagnetic, with a net moment of 2.00 μB per formula unit (μ₀M = 0.307 T). The pairs that O bridges at over 140° are Ce–O–Ce at 5.30 Å (180°). The moments within atomic spheres, whose radii are about 0.4 of each atom's shortest bond and so grow with it, are Ce 0.81, O1 −0.03 μB.", "This is the lowest state found from 13 collinear starts. On the structure relaxed from parallel spins, rougher runs with fewer k-points give the states these energies in meV per Ce, by the share of Ce–Ce pairs that are opposed: parallel, 0; none at 3.67 Å, all at 3.78 Å and none at 5.30 Å, +31; all at 3.67 Å, none at 3.78 Å and all at 5.30 Å, +53; 2/3 at 3.67 Å, 1/3 at 3.78 Å and none at 5.30 Å, +62. With each relaxed and with the full k-points, the best other state lies 29 meV per Ce higher. The list leaves out further states, from +62 up.", "Band gap (rev-vdW-DF2): none, so it is a metal. The density of states at the Fermi level, averaged over about 0.1 eV, is 1.94 per eV per atom. Its spin polarisation is 100%, in favour of the majority spin. It is a half-metal: the minority spin has a gap of 3.71 eV, with the Fermi level 3.45 eV above the gap's lower edge."]}, "run_times": {"this_calculation": ["VASP, rev-vdW-DF2 single point, 18 runs: from 24 s (5 atoms, 240 k-points, light settings) to 4.6 min (10 atoms, 432 k-points, spin-polarised) on 16 vCPUs, summing to 30 min.", "The learned potential PET-OMat, finite-difference Hessian to precondition DFT's relaxation, 2 runs: 10 s (5 atoms) and 12 s (10 atoms) on 4 vCPUs (Intel Xeon).", "VASP, rev-vdW-DF2 relaxation, 2 runs (spin-polarised): 3.2 min (5 atoms, 288 k-points, 4 steps) and 5.3 min (10 atoms, 144 k-points, 3 steps) on 16 vCPUs (AMD EPYC).", "VASP, rev-vdW-DF2 single point with band energies (5 atoms, 756 k-points, bands at 243 k-points, spin-polarised): 2.8 min on 16 vCPUs (AMD EPYC).", "Together these used 11 vCPU-hours."]}}